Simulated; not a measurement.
{"formula": "BP", "space_group": "F-43m", "property": "a dopant's or impurity's charge states, levels and formation energy", "of": {"defect": "H on P's site"}, "series": ["Guests on P's site in BP (F-43m)", "H on P's site in different crystals"], "results": {"r²SCAN": {"method": {"name": "r²SCAN supercell at one k-point, searched from several starting structures in PBEsol, corrected for its size, and set against HSE06's band edges, with the energies of the states that are stable or nearly so from a larger supercell of 128 atoms at four k-points", "program": "VASP 6.6.1 for the supercells and the alignment of the band edges, and our DFT code for the host's permittivities, gap in HSE06 and competing phases, with our own scripts for the search, the relaxations and the size correction", "known_error": "As it's run here, against 16 measured levels of s and p elements on a site (12 in Si or Ge), this method was 0.09 eV off on average, or 7% of the gap (34% at worst), where guessing mid-gap is 31% off. That passed our mark. It gave no value for 2 more. The tests of the method as it's run here weren't blind: the calculation, and our rules for which values count, were refined after results on those cases had been seen, though nothing was fitted to them. Formation energies were checked only for 8 interstitial 3d metals in Si, and were 0.43 eV (16%) from measured ones on average, and mostly too low.", "formation_energies": "They are VASP's, all shifted by under 0.01 eV, which is our DFT code's difference from it on single points at a charge of 0, each with its own elements. That is because VASP's PAW files here are lighter."}, "values": {"host_band_gap_in_HSE06_eV": 1.96, "stable_charges": [2, 1, 0, -1], "transition_levels": [{"charges": "+2/+1", "above_valence_band_eV": 0.02, "below_conduction_band_eV": 1.94}, {"charges": "+1/0", "above_valence_band_eV": 0.7, "below_conduction_band_eV": 1.26}, {"charges": "0/-1", "above_valence_band_eV": 1.41, "below_conduction_band_eV": 0.55}], "formation_energy_with_fermi_level_at_valence_band_top_eV": {"+2": 4.16, "+1": 4.18, "0": 4.88, "-1": 6.29, "-2": 9.19}, "formation_energy_with_fermi_level_in_mid_gap_eV": 4.88, "growth_for_these_energies": {"favours_the_defect": "most", "chemical_potentials_from_elements_at_0_K_eV": {"H": -0.71, "P": -0.7}, "in_equilibrium_with": ["H₂ gas at 1000 K and 1 bar", "solid B₆P from the Materials Project"]}, "unpaired_electrons": {"+2": 0, "+1": 1, "0": 0, "-1": 1}, "capture_of_a_carrier": {"check_of_the_relaxation_energy": {"method": "r²SCAN in VASP, on its own structures, corrected for each cell's size", "in_the_first_supercell_at_one_k_point_eV": 0.11, "in_128_atoms_with_four_k_points_eV": 0.14}, "charge_before": 1, "captures": "electron", "zero_phonon_line_eV": 1.26, "relaxation_energy_eV": 0.11, "mean_phonon_energy_meV": 123, "huang_rhys_factor": null, "classical_barrier_to_nonradiative_capture_eV": 2.9, "emission_peak_if_radiative_eV": 1.14, "emission_width_at_300_K_eV": 0.28}}, "bader_charges": {"method": "Bader's partition of r²SCAN's density in our DFT code, on VASP's structures and spins, in units of e. They are usually much smaller than formal charges.", "by_the_cell's_charge": {"+2": {"guest": -0.52, "atom_that_it_replaces": -0.67, "nearest_neighbours": [{"element": "B", "count": 1, "mean_charge": 0.99, "in_the_perfect_crystal": 0.67}]}, "+1": {"guest": -0.56, "atom_that_it_replaces": -0.67, "nearest_neighbours": [{"element": "B", "count": 1, "mean_charge": 1.08, "in_the_perfect_crystal": 0.67}]}, "0": {"guest": -0.57, "atom_that_it_replaces": -0.67, "nearest_neighbours": [{"element": "B", "count": 1, "mean_charge": 1.26, "in_the_perfect_crystal": 0.67}]}, "−1": {"guest": -0.57, "atom_that_it_replaces": -0.67, "nearest_neighbours": [{"element": "B", "count": 1, "mean_charge": 1.27, "in_the_perfect_crystal": 0.67}]}}}, "second_code": {"method": "Our DFT code repeated the stable states in r²SCAN as single points on VASP's structures and spins, with its own PAW files and its own energies of the elements. It then searched each for a lower electronic state, with the spin free and the atoms held. The structures, the band edges, any change in a larger supercell and any hydrogen-like estimate are taken from the first calculation, so those aren't checked.", "levels_above_valence_band": {"(+2/+1)": {"VASP_eV": 0.02, "dft_eV": 0.04, "difference_as_percent_of_the_gap": 1.0}, "(+1/0)": {"VASP_eV": 0.7, "dft_eV": 0.69, "difference_as_percent_of_the_gap": -0.7}, "(0/−1)": {"VASP_eV": 1.41, "dft_eV": 1.41, "difference_as_percent_of_the_gap": 0.1}}, "formation_energy_from_the_elements_in_mid_gap": {"VASP_eV": 4.88, "dft_eV": 4.88, "difference_as_percent": -0.1}, "search_by_charge": {"+2": "It found no state more than 0.05 eV lower.", "+1": "It found no state more than 0.05 eV lower.", "0": "It found no state more than 0.05 eV lower.", "−1": "It found no state more than 0.05 eV lower."}}, "g0w0": {"method": "Our DFT code ran G₀W₀ from r²SCAN, without spin–orbit coupling, on the host's own cell, with a k-mesh of 5×5×5, and on the defect's closed shells, with the supercell's 54 sites and one k-point. A closed shell's quasiparticle gives the level with the atoms held, and our own code corrects that for the cell's size, taking its charge as a point. VASP's energy of the relaxation that follows is added where an electron leaves, and subtracted where one arrives. A level that takes several electrons at once is the mean of its steps. These levels weren't converged in the cell's size or checked against measurements, and a d or f level can depend strongly on the functional from which G₀W₀ starts.", "host's_gap_eV": 2.16, "levels": {"(+2/+1)": {"r²SCAN's_level_as_percent_of_HSE06's_gap": 1, "G₀W₀'s_level_above_its_valence_band_eV": 0.1, "as_percent_of_its_gap": 4, "steps": [{"from_charge": 2, "to_charge": 1, "G₀W₀'s_level_with_the_atoms_held_eV": 0.37, "r²SCAN's_relaxation_energy_eV": 0.12, "change_in_a_larger_supercell_eV": -0.16}]}, "(+1/0)": {"r²SCAN's_level_as_percent_of_HSE06's_gap": 36, "G₀W₀'s_level_above_its_valence_band_eV": 0.69, "as_percent_of_its_gap": 32, "steps": [{"from_charge": 0, "to_charge": 1, "G₀W₀'s_level_with_the_atoms_held_eV": 0.29, "r²SCAN's_relaxation_energy_eV": 0.17, "further_fall_to_the_orientation_as_found_eV": -0.29, "note": "That relaxation is to the final state as relaxed again from its copy nearest the initial structure. The further fall is probably an artefact of this supercell and its k-point. It enters the level as a relaxation does, since the larger supercell's change counts from the orientation as found.", "change_in_a_larger_supercell_eV": 0.52}]}, "(0/−1)": {"r²SCAN's_level_as_percent_of_HSE06's_gap": 72, "G₀W₀'s_level_above_its_valence_band_eV": 1.78, "as_percent_of_its_gap": 82, "steps": [{"from_charge": 0, "to_charge": -1, "G₀W₀'s_level_with_the_atoms_held_eV": 2.11, "r²SCAN's_relaxation_energy_eV": 0.09, "change_in_a_larger_supercell_eV": -0.24}]}}}}, "HSE06": {"method": {"name": "HSE06 supercell at one k-point, with the atoms relaxed from where r²SCAN left them after a search in PBEsol, and corrected for its size, with r²SCAN's changes of energy in a larger supercell of 128 atoms at four k-points", "program": "Our DFT code, after the semilocal runs in VASP 6.6.1, with our own scripts for the search, the relaxations and the size correction", "known_error": "As it's run here, against 18 measured levels of s and p elements on a site (13 in Si or Ge), this method was 0.08 eV off on average, or 9% of the gap (36% at worst), and mostly too high, where guessing mid-gap is 32% off. That passed our mark. The tests of the method as it's run here weren't blind: the calculation, and our rules for which values count, were refined after results on those cases had been seen, though nothing was fitted to them."}, "values": {"host_band_gap_eV": 1.96, "stable_charges": [2, 1, 0, -1], "transition_levels": [{"charges": "+2/+1", "above_valence_band_eV": 0.03, "below_conduction_band_eV": 1.93}, {"charges": "+1/0", "above_valence_band_eV": 0.61, "below_conduction_band_eV": 1.35}, {"charges": "0/-1", "above_valence_band_eV": 1.46, "below_conduction_band_eV": 0.5}]}}, "DD-RSH-CAM": {"method": {"name": "DD-RSH-CAM supercell at one k-point, with the atoms relaxed from where r²SCAN left them after a search in PBEsol, and corrected for its size, with r²SCAN's changes of energy in a larger supercell of 128 atoms at four k-points", "program": "Our DFT code, after the semilocal runs in VASP 6.6.1, with our own scripts for the search, the relaxations and the size correction", "known_error": "As it's run here, against 16 measured levels of s and p elements on a site (13 in Si or Ge), this method was 0.10 eV off on average, or 10% of the gap (42% at worst), and mostly too high, where guessing mid-gap is 31% off. That passed our mark. It gave no value for 2 more. The tests of the method as it's run here weren't blind: the calculation, and our rules for which values count, were refined after results on those cases had been seen, though nothing was fitted to them."}, "values": {"host_band_gap_eV": 1.95, "stable_charges": [2, 1, 0, -1], "transition_levels": [{"charges": "+2/+1", "above_valence_band_eV": 0.06, "below_conduction_band_eV": 1.89}, {"charges": "+1/0", "above_valence_band_eV": 0.59, "below_conduction_band_eV": 1.37}, {"charges": "0/-1", "above_valence_band_eV": 1.53, "below_conduction_band_eV": 0.42}]}}}, "agreement": "The functionals r²SCAN, HSE06 and DD-RSH-CAM agree that this defect can turn positive (a donor level) or negative (an acceptor level), and that it is stable at a charge of +2, +1, 0 and −1. A level counts here however deep it is, and needn't dope the crystal. Of the levels that can be compared, (+1/0) differs most: r²SCAN, HSE06 and DD-RSH-CAM put it 36%, 31% and 30% of the way up their gaps, and differ by 6% of the gap. These results aren't independent: the hybrids start from r²SCAN's structures and spins, or from each other's, and try no other charge, and r²SCAN takes HSE06's band edges.", "formation_energy_from_the_elements_in_mid_gap": {"about": "The guest comes from its element at 0 K, and any atom that it replaces returns to its own, so no compound limits their chemical potentials. The Fermi level is in the middle of HSE06's gap, and each method has its own lowest charge there. The elements have r²SCAN's structures and magnetic orders in each method, but for weak moments and moves worth under 0.05 eV, and any change that r²SCAN found in a larger supercell is added in each. Unless it's noted otherwise, the r²SCAN and rev-vdW-DF2 values are VASP's, shifted by our DFT code's difference from it on single points in r²SCAN. The HSE06 value comes from the same code and supercells as its levels, with no dispersion forces. The rev-vdW-DF2 value comes from single points in VASP on r²SCAN's structures and spins, at each charge within 0.5 eV of the lowest in r²SCAN. HSE06's and rev-vdW-DF2's formation energies haven't been checked against measurements.", "r²SCAN": {"program": "VASP, shifted towards our DFT code", "charge": 0, "energy_eV": 4.88}, "HSE06": {"program": "our DFT code", "charge": 0, "energy_eV": 5.25, "by_charge_with_fermi_level_at_valence_band_top_eV": {"+2": 4.61, "+1": 4.64, "0": 5.25, "−1": 6.7}}, "rev-vdW-DF2": {"program": "VASP, shifted towards our DFT code", "charge": 0, "energy_eV": 4.75}, "agreement": {"on_the_sign": "they agree", "spread_eV": 0.5, "spread_as_percent_of_the_mean_size": 10}}, "explaining_quantities": {"about": "These are for the first supercell, and the charges that came out stable, except those whose energy is only an estimate. Each functional relaxes from the last one's structure, and stops once it's predicted to gain under 8 meV more (16 in r²SCAN, after its first step), so distances may be a few hundredths of an Å off its own minimum, or still the last one's. One k-point can split bonds that should be equal, by as much as 6% for a soft centre in a narrow gap, and so a splitting of that size doesn't show a real distortion. A guest's move off its site may be false too. Orbitals are Kohn–Sham ones at the supercell's one k-point, which misses the band edges, and count from that functional's own valence-band top with no correction for the cell's charge, so they aren't transition levels. The nearest atoms needn't all be bonded.", "host_band_edges_on_r²SCAN's_structure_with_the_mean_potentials_aligned": {"r²SCAN": {"valence_band_top_eV": 0.0, "conduction_band_bottom_eV": 1.44}, "HSE06": {"valence_band_top_eV": -0.38, "conduction_band_bottom_eV": 1.58}}, "host_static_permittivity_in_r²SCAN_principal_values": [8.8, 8.8, 8.8], "r²SCAN": {"moments_and_shares": "within VASP's atomic spheres", "nearest_atoms_of_the_replaced_atom_Å": {"B": [1.96, 1.96, 1.97, 1.97]}, "by_charge": {"+2": {"no_atom_moved_in_this_functional": true, "nearest_atoms_Å": {"B": [1.27, 2.56], "P": [2.63, 2.64]}, "guest_off_its_site_Å": 0.73, "largest_move_of_a_host_atom_Å": 0.37, "the_cell's_moment_μB": 0, "highest_filled_orbital": {"eV": -0.58, "percent_on_the_guest": 0}, "lowest_empty_orbital": {"eV": 0.58, "percent_on_the_guest": 4}}, "+1": {"nearest_atoms_Å": {"B": [1.23, 2.57, 2.61], "P": [2.6]}, "guest_off_its_site_Å": 0.74, "largest_move_of_a_host_atom_Å": 0.34, "the_cell's_moment_μB": 1, "moment_on_the_guest_μB": 0.02, "highest_filled_orbital": {"eV": 0.26, "percent_on_the_guest": 4}, "lowest_empty_orbital": {"eV": 0.7, "percent_on_the_guest": 2}}, "0": {"no_atom_moved_in_this_functional": true, "nearest_atoms_Å": {"B": [1.21, 2.54, 2.55], "P": [2.55]}, "guest_off_its_site_Å": 0.85, "largest_move_of_a_host_atom_Å": 0.18, "the_cell's_moment_μB": 0, "highest_filled_orbital": {"eV": 0.07, "percent_on_the_guest": 5}, "lowest_empty_orbital": {"eV": 1.38, "percent_on_the_guest": 1}}, "-1": {"nearest_atoms_Å": {"B": [1.19, 2.5, 2.52], "P": [2.54]}, "guest_off_its_site_Å": 0.85, "largest_move_of_a_host_atom_Å": 0.16, "the_cell's_moment_μB": 1, "moment_on_the_guest_μB": 0.0, "highest_filled_orbital": {"eV": 0.96, "percent_on_the_guest": 1}, "lowest_empty_orbital": {"eV": 1.97, "percent_on_the_guest": 0}}}}, "HSE06": {"moments_and_shares": "Hirshfeld's and Voronoi's, in our DFT code", "nearest_atoms_of_the_replaced_atom_Å": {"B": [1.96, 1.96, 1.97, 1.97]}, "by_charge": {"+2": {"nearest_atoms_Å": {"B": [1.26, 2.61], "P": [2.63, 2.64]}, "guest_off_its_site_Å": 0.73, "largest_move_of_a_host_atom_Å": 0.38, "the_cell's_moment_μB": 0, "highest_filled_orbital": {"eV": -0.63, "percent_on_the_guest": 0}, "lowest_empty_orbital": {"eV": 1.16, "percent_on_the_guest": 7}}, "+1": {"nearest_atoms_Å": {"B": [1.22, 2.58], "P": [2.6, 2.62]}, "guest_off_its_site_Å": 0.75, "largest_move_of_a_host_atom_Å": 0.36, "the_cell's_moment_μB": 1, "moment_on_the_guest_μB": 0.04, "highest_filled_orbital": {"eV": 0.44, "percent_on_the_guest": 7}, "lowest_empty_orbital": {"eV": 1.29, "percent_on_the_guest": 5}}, "0": {"nearest_atoms_Å": {"B": [1.19], "P": [2.53, 2.55, 2.55]}, "guest_off_its_site_Å": 0.88, "largest_move_of_a_host_atom_Å": 0.19, "the_cell's_moment_μB": 0, "highest_filled_orbital": {"eV": 0.19, "percent_on_the_guest": 8}, "lowest_empty_orbital": {"eV": 1.97, "percent_on_the_guest": 5}}, "-1": {"nearest_atoms_Å": {"B": [1.19, 2.49, 2.52], "P": [2.54]}, "guest_off_its_site_Å": 0.85, "largest_move_of_a_host_atom_Å": 0.15, "the_cell's_moment_μB": 1, "moment_on_the_guest_μB": 0.02, "highest_filled_orbital": {"eV": 1.1, "percent_on_the_guest": 5}, "lowest_empty_orbital": {"eV": 2.46, "percent_on_the_guest": 4}}}}, "DD-RSH-CAM": {"moments_and_shares": "Hirshfeld's and Voronoi's, in our DFT code", "nearest_atoms_of_the_replaced_atom_Å": {"B": [1.96, 1.96, 1.97, 1.97]}, "by_charge": {"+2": {"nearest_atoms_Å": {"B": [1.26, 2.6], "P": [2.64, 2.64]}, "guest_off_its_site_Å": 0.72, "largest_move_of_a_host_atom_Å": 0.38, "the_cell's_moment_μB": 0, "highest_filled_orbital": {"eV": -0.62, "percent_on_the_guest": 1}, "lowest_empty_orbital": {"eV": 1.21, "percent_on_the_guest": 7}}, "+1": {"nearest_atoms_Å": {"B": [1.22, 2.58, 2.62], "P": [2.6]}, "guest_off_its_site_Å": 0.74, "largest_move_of_a_host_atom_Å": 0.35, "the_cell's_moment_μB": 1, "moment_on_the_guest_μB": 0.04, "highest_filled_orbital": {"eV": 0.44, "percent_on_the_guest": 7}, "lowest_empty_orbital": {"eV": 1.35, "percent_on_the_guest": 5}}, "0": {"nearest_atoms_Å": {"B": [1.19], "P": [2.54, 2.56, 2.56]}, "guest_off_its_site_Å": 0.87, "largest_move_of_a_host_atom_Å": 0.19, "the_cell's_moment_μB": 0, "highest_filled_orbital": {"eV": 0.15, "percent_on_the_guest": 8}, "lowest_empty_orbital": {"eV": 2.03, "percent_on_the_guest": 5}}, "-1": {"nearest_atoms_Å": {"B": [1.19, 2.48, 2.51, 2.54]}, "guest_off_its_site_Å": 0.84, "largest_move_of_a_host_atom_Å": 0.14, "the_cell's_moment_μB": 1, "moment_on_the_guest_μB": 0.02, "highest_filled_orbital": {"eV": 1.14, "percent_on_the_guest": 5}, "lowest_empty_orbital": {"eV": 2.49, "percent_on_the_guest": 4}}}}}, "structure": {"host": {"relaxed_in": "r²SCAN", "relaxed_by": "our DFT code", "cell": {"a": 4.536}, "sites": [["B", "4a", 0, 0, 0], ["P", "4c", 0.25, 0.25, 0.25]], "starting_structure": "a measured one from the Crystallography Open Database"}, "defect_in_r²SCAN": {"supercell_vectors_Å": [[-6.804, 0.0, 6.804], [0.0, 6.804, 6.804], [-6.804, 6.804, 0.0]], "the_16_nearest_atoms_from_the_guest_by_charge_Å": {"+2": [["B", -0.75, -0.74, -0.71], ["B", 1.7, 1.71, -0.85], ["P", 0.4, -1.86, -1.82], ["P", -1.87, 0.42, -1.82], ["P", -1.86, -1.85, 0.47], ["B", 1.75, -0.93, 1.79], ["B", -0.95, 1.77, 1.8], ["P", 2.67, 0.38, -1.82], ["P", 0.37, 2.68, -1.82], ["P", 2.67, -1.86, 0.41], ["P", -1.88, 2.69, 0.41], ["P", 0.38, -1.86, 2.73], ["P", -1.87, 0.39, 2.73], ["B", 1.52, -0.73, -2.95], ["B", -0.74, 1.54, -2.95], ["B", 1.52, -3.0, -0.68]], "+1": [["B", -0.7, -0.69, -0.74], ["B", -0.86, 1.77, 1.66], ["P", -1.83, -1.8, 0.39], ["B", 1.77, -0.88, 1.7], ["P", 0.44, -1.79, -1.88], ["B", 1.73, 1.77, -0.92], ["P", -1.82, 0.47, -1.87], ["P", 0.41, -1.81, 2.65], ["P", -1.83, 0.46, 2.63], ["P", 2.71, -1.81, 0.35], ["P", -1.84, 2.74, 0.37], ["P", 2.7, 0.45, -1.89], ["P", 0.41, 2.74, -1.89], ["B", -0.7, -2.95, 1.51], ["B", -2.97, -0.67, 1.52], ["B", 1.56, -2.95, -0.75]], "0": [["B", 0.68, -0.69, 0.71], ["B", 0.7, 1.75, -1.7], ["P", 1.77, -1.78, -0.45], ["B", -1.75, -0.71, -1.71], ["B", -1.74, 1.74, 0.74], ["P", 1.77, 0.48, 1.8], ["P", -0.48, -1.77, 1.8], ["P", 1.75, 0.48, -2.71], ["P", -0.49, -1.75, -2.72], ["P", 1.74, 2.75, -0.44], ["P", -2.75, -1.75, -0.44], ["P", -2.75, 0.49, 1.77], ["P", -0.49, 2.75, 1.78], ["B", 2.89, -0.64, -1.58], ["B", 0.64, -2.9, -1.58], ["B", 2.89, 1.62, 0.68]], "-1": [["B", 0.71, -0.69, 0.66], ["B", -1.68, 1.72, 0.69], ["B", -1.65, -0.72, -1.76], ["P", -0.44, -1.79, 1.75], ["B", 0.73, 1.7, -1.75], ["P", 1.81, 0.46, 1.74], ["P", 1.8, -1.78, -0.51], ["P", -2.7, 0.48, 1.72], ["P", -2.69, -1.76, -0.53], ["P", -0.46, 2.74, 1.73], ["P", 1.79, 2.72, -0.52], ["P", -0.45, -1.78, -2.79], ["B", -1.58, -0.66, 2.88], ["P", 1.79, 0.48, -2.79], ["B", 0.68, 1.61, 2.88], ["B", -1.58, -2.91, 0.61]]}}}, "notes": {"on all the methods": ["Charges from +2 to −2 were calculated, in a supercell of 54 atoms whose images lie 9.6 Å apart. There, at one mean-value k-point, away from Γ, VASP relaxed 67 defect structures with PBEsol, and then, with r²SCAN, the best at each charge that the defect held. A relaxation stops, often at its first step in the second functional, once it is predicted to gain under 4 meV more in the first or 8 meV in the second (16 after its first step), and that gain is counted. One that runs out of steps may have up to 50 meV left. The size correction (after Kumagai and Oba) uses a static permittivity of 8.8. Of the structures in PBEsol, 48 began from random distortions, at charges of +2, +1, 0 and −1. Where PBEsol left other forms near the best there, the lowest few were relaxed in r²SCAN too. That stage found no clearly lower state that is counted.", "That near the valence-band top, and at so high a charge, (+2/+1) may not lie in the gap at all, given the error of the correction for the cell's size.", "Only the nearest neighbours are listed, so longer bonds may be left out.", "Every value leaves out spin–orbit coupling, which in r²SCAN hardly changes the host's gap.", "The host was relaxed with its symmetry kept. On a coarser k-mesh that both codes took, VASP's gap with the supercell's PAW files differs from our DFT code's in HSE06 by −0.009 eV (−0.5%), and in DD-RSH-CAM by +0.012 eV (+0.6%).", "DD-RSH-CAM's share of exact exchange comes from the electronic permittivity in r²SCAN, and wasn't made self-consistent. Fitted to the screening in the random-phase approximation on r²SCAN's bands, its inverse range is 1.42 Å⁻¹.", "The search can still miss a lower structure. In 91 settled defects of a random sample, twelve further random starting structures at each charge that they held lowered the least energy at some Fermi level by over 0.1 eV in 11, in r²SCAN's first supercell. The median of those falls was 0.4 eV (17% of the gap), and the largest 1.9 eV. Counting unstable charges too, 27 of 424 states fell by over 0.1 eV. This record's values include no such further random structures.", "To scale any error here, 0.1 eV is 5.1% of this crystal's gap in HSE06. The tests and other runs of ours that the methods' notes cite mostly used earlier builds of the programs."], "on r²SCAN": ["Aligned by the mean electrostatic potential, HSE06's valence-band top lies 0.38 eV below r²SCAN's, and its conduction-band bottom 0.14 eV above r²SCAN's, whose gap is 1.44 eV with the supercell's settings. Unless it is said below, a deep level stays put while those edges move, so its depth changes by that edge's shift.", "With r²SCAN, VASP also relaxed the states that are stable or nearly so in a larger supercell, of 128 atoms whose images lie 12.8 Å apart, and corrected them likewise. That changed their energies by +0.01 eV at +2, −0.15 eV at +1, +0.37 eV at 0 and +0.13 eV at −1. In that cell they and the perfect crystal were last relaxed with four k-points in place of one, which by itself changed their energies by up to 0.25 eV. The results include those changes, while the structures and the relaxation that follows a capture are the first cell's. Any other charge takes the change of the nearest one that was repeated. Counting from the valence-band top, the first cell alone gave (+2/+1) at 0.18 eV; (+1/0) at 0.18 eV; (0/−1) at 1.64 eV. A still larger cell might move (+2/+1), (+1/0), (0/−1) and the formation energy by up to as much again, either way.", "At a charge of +2, it has 1 B at 1.27 Å, where P had 4 B at 1.96 Å (of which 3 B are now 2.56 to 2.69 Å away), and lies 0.7 Å off the site. At a charge of +1, with one unpaired electron and 38% of the atoms' spin on one B, it has 1 B at 1.23 Å, where P had 4 B at 1.96 Å (of which 3 B are now 2.57 to 2.64 Å away), and lies 0.7 Å off the site. At a charge of 0, it has 1 B at 1.21 Å, where P had 4 B at 1.96 Å (of which 3 B are now 2.54 to 2.57 Å away), and lies 0.9 Å off the site. At a charge of −1, with one unpaired electron and 70% of the atoms' spin on three B, it has 1 B at 1.19 Å, where P had 4 B at 1.96 Å (of which 3 B are now 2.50 to 2.55 Å away), and lies 0.8 Å off the site.", "At a charge of +1 the defect can capture an electron from the conduction-band bottom, which frees 1.26 eV. The atoms then move, by 1.0 amu^½ Å in mass-weighted distance, and give 0.11 eV to phonons, so the emission peaks at 1.14 eV. By the forces that set off that motion, the phonons' mean energy is 123 meV. That makes the band 0.28 eV wide at half its height in the cold, and 0.28 eV at 300 K. The two states' parabolas cross 2.9 eV up, which is the classical barrier to capture without light. Any error in HSE06's gap passes into these energies. The two charges' structures weren't found in matching places and orientations, and copies that are alike in the crystal can differ in energy in this supercell at its one k-point. So the final state was relaxed again from its copy nearest the initial structure, and ended 0.84 eV higher. The forces lead towards that copy, so the relaxation and distance above are to it. Stiff modes rule the phonons' mean energy, and far softer ones the atoms' motion, so that Huang–Rhys factor can't be trusted. In our tests of an earlier version of this method in GaN, emission peaks were 0.15 to 0.9 eV too low, or 4 to 26% of its gap.", "H₂ is taken as no richer than at 1000 K and 1 bar, and all else is at 0 K.", "At a charge of −2, where it isn't stable, the last carriers may be the band's own, which only so small a cell holds near the defect. The size correction reaches 1.6 eV in the first supercell, so the energy at a charge of −2 is less sure. The level (+2/+1) lies inside r²SCAN's own valence band, and would leave the gap if it moved with that edge to HSE06's.", "The chemical potentials rest on energies at 0 K in r²SCAN, by our DFT code, of the elements, the host and any competing phases, each relaxed within its symmetry and searched for lower magnetic states in small cells. Those phases were picked from lists of known and predicted crystals by earlier calculations and learned potentials' estimates, so one may have been missed. Unmeasured cells that seem to be only the host with a little of the guest weren't counted."], "on HSE06": ["Our DFT code then relaxed the perfect cell and five of the defect's structures in HSE06, on the same lattice. The perfect cell's atoms hardly moved. The valence-band top is the perfect cell's highest level, moved by HSE06's step from its k-point to the true top, and the gap of 2.0 eV is HSE06's by our DFT code.", "At each structure's end our DFT code searched for a lower electronic state, with the net spin free. The atoms were held in that search, so it can miss a state that is lower only once they have moved. For the states that count it found none more than 0.03 eV lower.", "With r²SCAN, VASP also relaxed the states that are stable or nearly so in a larger supercell, of 128 atoms whose images lie 12.8 Å apart, and corrected them likewise. That changed their energies by +0.01 eV at +2, −0.15 eV at +1, +0.37 eV at 0 and +0.13 eV at −1. In that cell they and the perfect crystal were last relaxed with four k-points in place of one, which by itself changed their energies by up to 0.25 eV. HSE06 wasn't run in that cell, and its energies at those charges are given the same changes. A still larger cell might move a level by up to as much again, either way. Any other charge takes the change of the nearest one that was repeated.", "As the Fermi level rises through the gap, the defect's charge goes from +2 to +1, then 0, then −1. (+2/+1) lies 0.03 eV above the valence-band top and 1.93 eV below the conduction-band bottom. (+1/0) lies 0.61 eV above the valence-band top and 1.35 eV below the conduction-band bottom. (0/−1) lies 1.46 eV above the valence-band top and 0.50 eV below the conduction-band bottom.", "Counting from the valence-band top, the study from r²SCAN's energies, in the same gap, has (+2/+1) at 0.02 eV; (+1/0) at 0.70 eV; (0/−1) at 1.41 eV.", "At a charge of +2, it has 1 B at 1.26 Å, where P had 4 B at 1.96 Å (of which 3 B are now 2.61 to 2.70 Å away), and lies 0.7 Å off the site. At a charge of +1, with one unpaired electron and 33% of the atoms' spin on one B, it has 1 B at 1.22 Å, where P had 4 B at 1.96 Å (of which 3 B are now 2.58 to 2.64 Å away), and lies 0.7 Å off the site. At a charge of 0, it has 1 B at 1.19 Å, where P had 4 B at 1.96 Å (of which 3 B are now 2.57 to 2.59 Å away), and lies 0.9 Å off the site. At a charge of −1, with one unpaired electron and 59% of the atoms' spin on three B, it has 1 B at 1.19 Å, where P had 4 B at 1.96 Å (of which 3 B are now 2.49 to 2.54 Å away), and lies 0.8 Å off the site.", "The defect's own relaxation in HSE06 gained 0.01 eV at +2, 0.01 eV at +1, 0.01 eV at 0, 0.00 eV at −1 and 0.00 eV at −2.", "At a charge of +1 the defect can capture an electron from the conduction-band bottom, which frees 1.35 eV. Its luminescence isn't settled, since in one parabola the forces would account for under half of the relaxation within the cell (as where a bond forms or breaks, or more rarely where one k-point sets the two states' unlike orientations apart in energy). The atoms then move, by 1.1 amu^½ Å in mass-weighted distance. Any error in HSE06's gap passes into these energies. The two charges' structures weren't found in matching places and orientations, and copies that are alike in the crystal can differ in energy in this supercell at its one k-point. So the final state was relaxed again from its copy nearest the initial structure, and ended 0.58 eV higher."], "on DD-RSH-CAM": ["Our DFT code then relaxed the perfect cell and five of the defect's structures in DD-RSH-CAM, on the same lattice. The perfect cell's atoms hardly moved. The valence-band top is the perfect cell's highest level, moved by DD-RSH-CAM's step from its k-point to the true top, and the gap of 2.0 eV is DD-RSH-CAM's by our DFT code. DD-RSH-CAM's share of exact exchange falls from 100% at short range to 11% at long range, which is the inverse of the crystal's electronic permittivity, and is half way between at 0.3 Å.", "At each structure's end our DFT code searched for a lower electronic state, with the net spin free. The atoms were held in that search, so it can miss a state that is lower only once they have moved. For the states that count it found none more than 0.03 eV lower.", "With r²SCAN, VASP also relaxed the states that are stable or nearly so in a larger supercell, of 128 atoms whose images lie 12.8 Å apart, and corrected them likewise. That changed their energies by +0.01 eV at +2, −0.15 eV at +1, +0.37 eV at 0 and +0.13 eV at −1. In that cell they and the perfect crystal were last relaxed with four k-points in place of one, which by itself changed their energies by up to 0.25 eV. DD-RSH-CAM wasn't run in that cell, and its energies at those charges are given the same changes. A still larger cell might move a level by up to as much again, either way. Any other charge takes the change of the nearest one that was repeated.", "As the Fermi level rises through the gap, the defect's charge goes from +2 to +1, then 0, then −1. (+2/+1) lies 0.06 eV above the valence-band top and 1.89 eV below the conduction-band bottom. (+1/0) lies 0.59 eV above the valence-band top and 1.37 eV below the conduction-band bottom. (0/−1) lies 1.53 eV above the valence-band top and 0.42 eV below the conduction-band bottom.", "Counting from the valence-band top, the study from r²SCAN's energies, in HSE06's gap of 2.0 eV, has (+2/+1) at 0.02 eV; (+1/0) at 0.70 eV; (0/−1) at 1.41 eV. That puts (+2/+1) 1.94 eV, (+1/0) 1.26 eV and (0/−1) 0.55 eV below HSE06's conduction-band bottom.", "At a charge of +2, it has 1 B at 1.26 Å, where P had 4 B at 1.96 Å (of which 3 B are now 2.60 to 2.69 Å away), and lies 0.7 Å off the site. At a charge of +1, with one unpaired electron and 42% of the atoms' spin on two B, it has 1 B at 1.22 Å, where P had 4 B at 1.96 Å (of which 3 B are now 2.58 to 2.63 Å away), and lies 0.7 Å off the site. At a charge of 0, it has 1 B at 1.19 Å, where P had 4 B at 1.96 Å (of which 3 B are now 2.56 to 2.58 Å away), and lies 0.9 Å off the site. At a charge of −1, with one unpaired electron and 57% of the atoms' spin on three B, it has 1 B at 1.19 Å, where P had 4 B at 1.96 Å (of which 3 B are now 2.48 to 2.54 Å away), and lies 0.8 Å off the site.", "The defect's own relaxation in DD-RSH-CAM gained 0.01 eV at +2, 0.01 eV at +1, 0.01 eV at 0, 0.01 eV at −1 and 0.00 eV at −2.", "At a charge of +1 the defect can capture an electron from the conduction-band bottom, which frees 1.37 eV. Its luminescence isn't settled, since in one parabola the forces would account for under half of the relaxation within the cell (as where a bond forms or breaks, or more rarely where one k-point sets the two states' unlike orientations apart in energy). The atoms then move, by 1.1 amu^½ Å in mass-weighted distance. Any error in DD-RSH-CAM's gap passes into these energies. The two charges' structures weren't found in matching places and orientations, and copies that are alike in the crystal can differ in energy in this supercell at its one k-point. So the final state was relaxed again from its copy nearest the initial structure, and ended 0.64 eV higher."]}, "run_times": ["HSE06 single point, with a search for lower states, in our DFT code (54 atoms): 9 s on one H200.", "HSE06 relaxation, with a search for lower states, in our DFT code (54 atoms): 8 s on one H200.", "HSE06 band edges of the host in our DFT code (2 atoms): 9 s on 16 vCPUs (AMD EPYC).", "HSE06 relaxation, with a search for lower states, in our DFT code, 6 runs (54 atoms): 63 to 483 s each on 8 vCPUs (AMD EPYC, Intel Xeon).", "DD-RSH-CAM single point, with a search for lower states, in our DFT code (54 atoms): 16 s on one H200.", "DD-RSH-CAM relaxation, with a search for lower states, in our DFT code (54 atoms): 9 s on one H200.", "DD-RSH-CAM band edges of the host in our DFT code (2 atoms): 10 s on 16 vCPUs (AMD EPYC).", "DD-RSH-CAM relaxation, with a search for lower states, in our DFT code, 6 runs (54 atoms): 90 to 433 s each on 8 vCPUs (AMD EPYC, Intel Xeon).", "HSE06 single point, with a search for lower states, in our DFT code (54 atoms): 54 s on 8 vCPUs (AMD EPYC).", "DD-RSH-CAM single point, with a search for lower states, in our DFT code (54 atoms): 62 s on 8 vCPUs (AMD EPYC).", "HSE06 single point of a reference in our DFT code, 2 runs (2 to 4 atoms): 5 to 54 s each on 8 vCPUs (AMD EPYC, Intel Xeon).", "r²SCAN single point, with a search for lower states, in our DFT code, 5 runs (54 atoms): 18 to 69 s each on 8 vCPUs (AMD EPYC, Intel Xeon).", "r²SCAN single point of a reference in our DFT code, 2 runs (2 to 4 atoms): 4 s each on 8 vCPUs (AMD EPYC).", "G₀W₀ of the host in our DFT code (2 atoms): 6 s on 16 vCPUs (AMD EPYC).", "G₀W₀ of a doped supercell in our DFT code, 2 runs (54 atoms): 15 to 49 s each on 16 vCPUs (AMD EPYC)."]}